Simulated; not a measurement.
{"formula": "Zr5ZnSn1.5Sb1.5", "space_group": "P6_3/mcm", "property": "random alloy", "of": {"alloy": "Zr5Zn(Sn1-xSbx)3", "x": 0.5}, "method": {"name": "r²SCAN on a special quasirandom cell of 54 atoms, at 0 K and without the entropy of mixing", "program": "The DFT code, and icet 4.0 for the arrangement", "known_error": "We have no test on such alloys, and in our tests on eight alloys of two metals, the mixing energy missed the measured or fitted one by 17 meV per atom on average, and by 48 in Cu–Au."}, "notes": ["Neither end member was found to have moments, and the cell was calculated without spin.", "r²SCAN puts grey tin, the reference for Sn, about 0.1 eV per atom too far below white tin, the metal (against the real difference in Mehl et al., arXiv:2010.07168). So a metal's formation energy can be about 0.1 eV too high for each Sn atom, as our fit to measured intermetallics also finds, with a wide scatter. That changes its energy above the hull only where elemental Sn is a competing phase."], "values": {"mixing_energy_meV_per_atom": -10.2, "interaction_parameter_eV_per_shared_site": -0.122, "formation_energy_eV_per_atom": -0.738, "density_g_per_cm3": 7.7, "volume_Å3_per_atom": 21.13, "volume_above_vegards_law_percent": -0.1}, "structure": {"cell": {"a": 8.657, "c": 5.86}, "sites": [["Zr", "4d", "1/3", "2/3", 0], ["Zr", "6g", 0.267, 0, 0.25], ["Zn", "2b", 0, 0, 0], [{"Sn": 0.5, "Sb": 0.5}, "6g", 0.6146, 0, 0.25]], "relaxed_in": "r²SCAN", "starting_structure": "one between the relaxed Zr5ZnSn3 and Zr5ZnSb3, both begun in the structure of Zr5ZnSn3, which is a calculated one from the Materials Project"}, "ground_state": {"method": "r²SCAN", "program": "dft", "energy_above_hull_meV_per_atom": 0}, "notes_on_the_results": {"notes": ["The mixing energy takes the end members on the cell's own k-points, and would be −10.0 meV per atom with them on their usual meshes. In our tests on small cells of metals, the k-points left errors of up to 4 meV per atom in the mixing energy.", "The structure is the supercell's average, in Zr5ZnSn3's symmetry, and the atoms lie up to 0.04 Å from its sites. A learned potential took the relaxation's first steps, and DFT finished it.", "The formation energy is relative to ω-Zr (lower in r²SCAN than its usual form), hcp Zn, rhombohedral Sb and grey Sn."]}, "run_times": {"this_property": ["r²SCAN single point, 4 runs (spin-polarised): from 6 s (18 atoms, 96 k-points, light settings) to 32 s (36 atoms, 48 k-points, light settings) on 16 vCPUs (AMD EPYC), summing to 59 s.", "r²SCAN single point, 7 runs: from 7 s (18 atoms, 96 k-points, light settings) to 69 s (18 atoms, 96 k-points, spin-polarised, light settings) on 4 vCPUs, summing to 4.7 min.", "r²SCAN relaxation (18 atoms, 175 k-points, 5 steps): 32 s on 4 vCPUs (Intel Xeon 6975P-C).", "r²SCAN relaxation (18 atoms, 324 k-points, 4 steps): 4 s on one H100 GPU.", "r²SCAN single point with band energies (18 atoms, 175 k-points, bands at 78 k-points): 17 s on 16 vCPUs (AMD EPYC).", "r²SCAN single point with density of states (18 atoms, 80 k-points, 640-point k-mesh for the density of states): 21 s on 4 vCPUs (AMD EPYC 9R45).", "r²SCAN+SOC single point with density of states (18 atoms, 80 k-points, 640-point k-mesh for the density of states): 46 s on 16 vCPUs (Intel Xeon).", "The learned potential PET-MAD, first guess at the structure, which DFT may not use (18 atoms): 30 s on 4 vCPUs (AMD EPYC).", "r²SCAN single point, 6 runs (18 atoms): from 13 s (96 k-points, light settings) to 1.7 min (270 k-points) on 4 vCPUs (AMD EPYC), summing to 4.5 min.", "r²SCAN single point, 2 runs: 7 s (18 atoms, 324 k-points) and 3.3 min (54 atoms, 90 k-points) on 16 vCPUs (AMD EPYC).", "r²SCAN relaxation, 2 runs: 16 s (18 atoms, 175 k-points, 5 steps) and 2.8 min (54 atoms, 36 k-points, 4 steps) on 16 vCPUs (AMD EPYC).", "r²SCAN single point with band energies (18 atoms, 175 k-points, bands at 78 k-points): 13 s on 16 vCPUs (AMD EPYC).", "The learned potential PET-MAD, relaxations of the shaken end members, with the choice of their supercell (54 atoms): 35 s on 4 vCPUs (AMD EPYC).", "icet and the learned potential PET-MAD, search for a special quasirandom structure, and its relaxation to start DFT from (54 atoms): 51 s on 4 vCPUs (AMD EPYC).", "Together these used 3.1 vCPU-hours and 4 s of an H100.", "Of these, the runs added for a random alloy's supercell (methods run: r²SCAN, a learned potential) used 2.9 vCPU-hours and 4 s of an H100.", "A calculation may also rest on runs that weren't added for it.", "Its runs, timed or not, include those on its pure end members."]}}